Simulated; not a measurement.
{"formula": "K3Tl4InBr8", "space_group": "R-3m", "property": "refractive index and optical absorption", "method": {"name": "r²SCAN+rVV10 by independent particles, moved to HSE06's gap, without excitons, local fields, phonons or spin–orbit coupling", "program": "dft", "known_error": "In our tests on 54 crystals with direct gaps over 1.2 eV, it missed the refractive index measured below the gap by 3% on average, while Abbe numbers were about a quarter too high, and absorption near the edge was often only half the measured."}, "notes": ["The onsets share the error of HSE06's gap. In our tests on ten halides of Tl or Pb, HSE06 without spin–orbit coupling missed the measured gap by 0.3 eV on average, either way.", "In our tests on five halides of Tl or Pb, HSE06's gap with the coupling was 0.4 to 1.0 eV narrower than the measured one.", "The remaining notes are on the crystal's structure and ground state.", "Without spin–orbit coupling, the gap in r²SCAN+rVV10 of a halide of Tl or Pb is typically about 10% too narrow.", "With spin–orbit coupling a gap in r²SCAN+rVV10 is usually too narrow, so it needn't be nearer the real one than the gap without."], "caution": "Some of these results are doubtful; see the notes after them.", "structure": {"cell": {"a": 9.278, "c": 22.906}, "sites": [["K", "9d", 0.5, 0, 0.5], ["Tl", "3a", 0, 0, 0], ["Tl", "9e", 0.5, 0, 0], ["In", "3b", 0, 0, 0.5], ["Br", "6c", 0, 0, 0.2478], ["Br", "18h", 0.1655, 0.8345, 0.0853]], "relaxed_in": "r²SCAN+rVV10", "starting_structure": "a calculated one from the Alexandria database"}, "values": {"refractive_index_at_long_wavelengths": 2.01, "electronic_permittivity": 4.04, "refractive_index_at_589_nm": 2.12, "refractive_index_at_589_nm_by_polarisation": {"across c": 2.11, "along c": 2.12}, "birefringence_at_long_wavelengths": 0.007, "birefringence_at_589_nm": 0.007, "abbe_number": null, "onset_of_direct_absorption_at_1_per_μm_eV": 2.7, "onset_above_band_gap_eV": 0.05, "onset_of_direct_absorption_at_10_per_μm_eV": 3.62, "direct_absorption_at_589_nm_per_μm": 0, "efficiency_of_an_ideal_solar_cell_0.5_μm_thick_by_direct_absorption_percent": 8.4}, "ground_state": {"method": "r²SCAN+rVV10", "program": "dft", "energy_above_hull_meV_per_atom": 28, "magnetic_order": "none"}, "notes_on_the_results": {"notes": ["Every transition is moved up by 0.42 eV, which makes the least direct gap 2.66 eV, as in HSE06. That is also its band gap. The calculated cell is nearly 4 copies of a smaller one, whose bands it folds together, so the least direct gap here may be an indirect gap of that smaller cell.", "The transition across r²SCAN+rVV10's least direct gap, at Γ in this cell's folded zone, is allowed: its Kane energy 2|p|²/m is 2.45 eV, as a mean over polarisations (3.7 across c and 0.00 along c). That is summed over the 2 transitions within about 0.03 eV of the lowest. Another strong transition lies only 0.03 eV higher, and isn't counted.", "The polarisations' onsets lie close together: their spread, from where one reaches 1 per μm to where all do, is 0.03 eV.", "Up to 10 eV, the mean ε₂, smoothed by 0.1 eV, has 5 peaks, of which the lowest in energy and the most prominent are 1.7 at 3.8 eV, 6.7 at 5.6 eV, 6.8 at 6.4 eV and 5.1 at 7.3 eV.", "The mean index rises by 0.1126 from 656 to 486 nm, for an Abbe number of 9.9, which doesn't count, since the crystal absorbs at or near those wavelengths.", "Sunlight (AM1.5G) offers 4.4 mA/cm² above the band gap of 2.66 eV, of which a film 500 nm thick on a mirror, with no reflection at its front, absorbs 3.9. With only the radiative loss of a perfect absorber with that gap, a film's efficiency would be 8.4%.", "Spin–orbit coupling, which is left out, narrows the band gap by 0.32 eV, and may move the onsets by as much. A solar cell's efficiency could be far from this one."]}, "run_times": {"this_property": ["HSE06 single point with band energies (16 atoms, 16 k-points, bands at 1 k-point): 13 s on 16 vCPUs (AMD EPYC).", "r²SCAN+rVV10 single point with independent-particle optics (16 atoms, 3×3×3 k-mesh, 171 bands, k·p interpolation between the k-points): 1.8 min on 4 vCPUs (Intel Xeon).", "r²SCAN+rVV10 single point with independent-particle optics (16 atoms, 3×3×3 k-mesh, 1 k-point for the optics, 33 empty bands): 58 s on 4 vCPUs (Intel Xeon).", "Together these used 14 vCPU-minutes."]}}